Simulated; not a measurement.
{"formula": "Ba2CrS4", "space_group": "Pnma", "property": "dielectric response", "method": {"name": "r²SCAN+rVV10 finite displacements for the vibrations and the Born charges, by forces and Berry phases, and HSE06 perturbation theory for the electronic permittivity, at 0 K, in its magnetic order", "program": "dft", "known_error": "In our tests of this method on magnetic insulators in which HSE06 gave a value, most of them with a U, the electronic permittivity was typically 5% from the measured one (12 crystals, whose mean errors reached 10%), and the static one typically 7% (15, many measured at room temperature, whose mean errors reached 21%)."}, "notes": ["Perturbation theory here doesn't take r²SCAN with spin, so the electronic permittivity is HSE06's, on the same structure.", "The indices and the reflectance, at normal incidence, hold well below the gap and above the vibrations, and the polarisability is by Clausius and Mossotti's relation. A single permittivity is a mean over directions, and the single index and the reflectance follow from the mean electronic permittivity. The principal indices are listed lowest first, and the birefringence is their spread.", "Tensors have x along a and y in the plane of a and b, and a Born tensor is that of the atom at its site's listed position, with a row for each direction of the field. An element's sites are numbered in the structure's order.", "The listed frequencies are harmonic, at Γ and transverse, with each degenerate set given once. Stability away from Γ wasn't calculated.", "The remaining notes are on the crystal's structure and ground state.", "Without a U, the gap in r²SCAN+rVV10 of a compound with moments on an open d shell can be several times too narrow.", "r²SCAN+rVV10 can choose the wrong magnetic order, or give one to a crystal that really has none."], "caution": "Some of these results are doubtful; see the notes after them.", "structure": {"cell": {"a": 9.053, "b": 6.699, "c": 12.032}, "sites": [["Ba", "4c", 0.0248, 0.25, 0.1696], ["Ba", "4c", 0.3641, 0.25, 0.9067], ["Cr", "4c", 0.2694, 0.25, 0.5736], ["S", "4c", 0.0074, 0.25, 0.8994], ["S", "4c", 0.1931, 0.25, 0.4026], ["S", "8d", 0.1679, 0.5074, 0.6469]], "relaxed_in": "r²SCAN+rVV10", "starting_structure": "a calculated one from the Alexandria database"}, "values": {"static_permittivity": 15.6, "electronic_permittivity": 5.89, "ionic_permittivity": 9.72, "refractive_index": 2.43, "principal_refractive_indices": [2.348, 2.405, 2.522], "birefringence": 0.173, "reflectance_below_the_gap": 0.173, "electronic_polarisability_Å3_per_formula_unit": 27.0, "static_permittivity_tensor": [[12.7, 0, 0], [0, 18.6, 0], [0, 0, 15.6]], "electronic_permittivity_tensor": [[5.79, 0, 0], [0, 6.36, 0], [0, 0, 5.51]], "born_charges_e": [{"site": "Ba1", "mean": 3.02, "tensor": [[2.78, 0, 0.22], [0, 3.04, 0], [0.09, 0, 3.24]]}, {"site": "Ba2", "mean": 2.7, "tensor": [[3.24, 0, -0.07], [0, 2.53, 0], [0.09, 0, 2.31]]}, {"site": "Cr", "mean": 2.68, "tensor": [[2.65, 0, 0.05], [0, 3.31, 0], [0.12, 0, 2.07]]}, {"site": "S1", "mean": -2.16, "tensor": [[-3.59, 0, -0.06], [0, -1.46, 0], [0.25, 0, -1.43]]}, {"site": "S2", "mean": -2.1, "tensor": [[-1.63, 0, -0.37], [0, -1.74, 0], [-0.4, 0, -2.94]]}, {"site": "S3", "mean": -2.06, "tensor": [[-1.73, 0.19, 0.37], [0.77, -2.84, -0.82], [0.23, -0.61, -1.62]]}], "infrared_active_frequencies_cm-1": [34, 39, 57, 66, 73, 80, 89, 95, 99, 112, 122, 124, 129, 132, 140, 143, 164, 178, 182, 186, 187, 194, 214, 216, 390, 392, 449, 452, 452, 473, 480], "permittivity_that_each_adds": [0.68, 0.24, 0.78, 1.42, 0.11, 0.06, 0.24, 1.79, 0.32, 0.71, 0.3, 0.41, 0.59, 0.11, 0.07, 0.83, 0.05, 0.08, 0.0, 0.01, 0.01, 0.02, 0.0, 0.14, 0.03, 0.0, 0.32, 0.22, 0.16, 0.02, 0.01], "other_optical_frequencies_cm-1": [28, 34, 43, 53, 58, 62, 62, 63, 63, 73, 74, 79, 79, 80, 83, 85, 99, 100, 103, 105, 112, 117, 119, 122, 127, 129, 130, 142, 152, 164, 172, 174, 176, 177, 177, 178, 182, 195, 195, 213, 219, 393, 395, 437, 443, 444, 448, 452, 465, 476], "highest_polar_longitudinal_frequency_cm-1": 487}, "ground_state": {"method": "r²SCAN+rVV10", "program": "dft", "energy_above_hull_meV_per_atom": 25, "magnetic_order": "ferromagnetic", "kind_of_order_is_decided_in_this_method": false}, "notes_on_the_results": {"notes": ["Of the 9.72 that the ions add to the mean permittivity, 1.79 comes from the vibration at 95 cm⁻¹ (kinetic energy 73% S and 21% Ba), 1.42 from that at 66 cm⁻¹ (82% S and 15% Ba) and 0.83 from that at 143 cm⁻¹ (45% S, 31% Ba and 24% Cr). The lowest vibration that adds 0.1 or more is at 34 cm⁻¹ (63% Ba, 27% S and 10% Cr), and adds 0.68. The polar vibrations' mean frequency, weighted by what each adds and taken over inverse squares, is 74 cm⁻¹.", "The lowest optical vibration's kinetic energy is 67% Ba and 29% S, and the highest one's 61% S and 39% Cr.", "Where the gap without exact exchange is narrow or closed, as it is here, HSE06's electronic permittivity can be far off.", "The structure's symmetry forbids piezoelectricity.", "For comparison, the crystal was relaxed again and calculated wholly in PBEsol, with a U of 2.8 eV on Cr, without dispersion forces. Its volume there is 3.0% smaller. Its gap on the k-mesh is then 0.27 eV. That gives a mean electronic permittivity of 9.65 and a static one of 20.0, with the lowest vibration at 31 cm⁻¹. That relaxation, and any run in PBEsol with phonons or Berry phases, count in this record's times, but not in its values.", "The remaining notes are on the crystal's structure and ground state.", "The magnetic order is undecided, since the lowest states are too close to rank with confidence.", "The gap depends on the order: in r²SCAN+rVV10 and on the same k-points, another state, with opposed spins and no net moment, has a gap that is 0.18 eV wider."]}, "run_times": {"this_property": ["r²SCAN+rVV10 finite-difference Γ-point phonons with their ground state (28 atoms, 48 k-points, spin-polarised): 10 min on 16 vCPUs (AMD EPYC).", "r²SCAN+rVV10 single point with Berry-phase polarisation, 27 runs (28 atoms, 72 k-points, spin-polarised): 26 s to 3.9 min each on 16 vCPUs, summing to 40 min.", "HSE06 single point (28 atoms, 12 k-points, spin-polarised): 85 s on 16 vCPUs (Intel Xeon).", "HSE06 DFPT permittivity and Born charges with their ground state (28 atoms, 12 k-points, further k-points of its own for the field's response, spin-polarised): 18 min on 32 vCPUs (Intel Xeon).", "PBEsol+U single point, 4 runs (28 atoms, 18 k-points, spin-polarised): 45 to 80 s each on 4 vCPUs (Intel Xeon), summing to 4.0 min.", "PBEsol+U single point, 2 runs (28 atoms, spin-polarised): 18 s (60 k-points) and 52 s (96 k-points) on 16 vCPUs.", "PBEsol+U search for the lowest filling of the orbitals (28 atoms, 4 k-points, spin-polarised, light settings): 42 s on 4 vCPUs (Intel Xeon).", "PBEsol+U relaxation (28 atoms, 36 k-points, spin-polarised, 5 steps): 49 s on 16 vCPUs (Intel Xeon).", "PBEsol+U single point with band energies, 2 runs (28 atoms, 60 k-points, spin-polarised): 46 s (bands at 16 k-points) and 93 s (bands at 56 k-points) on 16 vCPUs (Intel Xeon).", "PBEsol+U DFPT Γ-point phonons, permittivity and Born charges with their ground state (28 atoms, 60 k-points, further k-points of its own for the field's response, spin-polarised): 30 min on 16 vCPUs (Intel Xeon).", "Together these used 33 vCPU-hours."]}}